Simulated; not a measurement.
{"formula": "NaBaAs", "space_group": "P-62m", "property": "effective masses", "method": {"name": "r²SCAN+rVV10 without spin–orbit coupling or phonons, as the bare bands' conductivity masses, averaged over each edge's carriers at 300 K", "program": "The DFT code and BoltzTraP2 26.3.1", "known_error": "In our tests against HSE06 with spin–orbit coupling, r²SCAN's mean masses were 8% off for the electrons of 12 semiconductors and 13% off for the holes of nine, which were mostly too light."}, "notes": ["A carrier's mass is the harmonic mean over directions.", "The distance to the next band is the least at one k-point, among the states within 0.1 eV of the edge.", "The remaining notes are on the crystal's structure and ground state.", "The gap in r²SCAN+rVV10 is typically 20 to 30% too narrow, by our tests."], "values": {"electron_mass_mₑ": 0.35, "electron_masses_by_direction_mₑ": {"in the ab plane": 0.45, "along c": 0.24}, "electron_density_of_states_mass_mₑ": 0.32, "effective_density_of_conduction_states_at_300_K_per_cm3": 4.5e+18, "conduction_bottom_at": "Γ", "distance_to_the_next_conduction_band_eV": 0.27, "hole_mass_mₑ": 0.4, "hole_masses_by_direction_mₑ": {"in the ab plane": 0.94, "along c": 0.18}, "hole_density_of_states_mass_mₑ": 0.51, "effective_density_of_valence_states_at_300_K_per_cm3": 9.1e+18, "valence_top_at": "Γ", "distance_to_the_next_valence_band_eV": 0.26}, "structure": {"cell": {"a": 8.062, "c": 4.769}, "sites": [["Na", "3f", 0.2414, 0, 0], ["Ba", "3g", 0.585, 0, 0.5], ["As", "1b", 0, 0, 0.5], ["As", "2c", "1/3", "2/3", 0]], "relaxed_in": "r²SCAN+rVV10", "starting_structure": "a calculated one, made by putting other elements into a structure from the Materials Project or the Crystallography Open Database and relaxing it with the learned potential PET-OMat"}, "ground_state": {"method": "r²SCAN+rVV10", "program": "dft", "energy_above_hull_meV_per_atom": 0, "magnetic_order": "none"}, "run_times": {"this_property": ["r²SCAN+rVV10 single point with band energies, 3 runs (9 atoms, 45 k-points): from 12 s (bands at 25 k-points) to 51 s (bands at 49 k-points) on 4 vCPUs (Intel Xeon), summing to 1.8 min.", "r²SCAN+rVV10 single point with band energies, 3 runs (9 atoms, 45 k-points): from 10 s (bands at 64 k-points) to 26 s (bands at 320 k-points) on 16 vCPUs, summing to 53 s.", "BoltzTraP2, band interpolation and Boltzmann transport (9 atoms, 6 bands, 155 irreducible k-points): 12 s on 4 vCPUs (AMD EPYC).", "Together these used 22 vCPU-minutes."]}}